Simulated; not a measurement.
{"subject": "Segregation of Si in place of Ti to the coincidence interface of C54 TiSi2(001) with Ta-terminated WC-type TaN(0001)", "series": ["Guests in place of Ti at the coincidence interface of C54 TiSi2(001) with Ta-terminated WC-type TaN(0001), in which the guest changes", "Si in place of Ti at the interfaces of TiSi2 (C54), in which the other material or the faces that meet changes"], "method": "Plane-wave PAW r²SCAN, at a cutoff of 510 eV, with no spin–orbit coupling, zero-point energy or entropy. The periodic cell has 259 sites and one guest for every 1.38 nm² of the interface, 12.6 Å from its images. Its size is fixed, and its second interface, whose atoms are held, is 13.0 Å away across the TiSi2. The learned potential PET-MAD proposed forms at the interface from 63 starts. r²SCAN relaxed 7 of those forms, mostly the likeliest to be lowest. The perfect crystal, in a cell of 96 sites, was searched likewise. A guest beside a vacancy wasn't tried, and a large one may lie lower there. Nor was it tried on the sites of the TaN or inside that, where it may lie lower. Relaxations ran to 0.015 eV/Å, looser than the program's default, on 4 k-points with a Gaussian smearing of 0.25 eV. Each energy is a single point on 19 k-points, at a smearing of 0.15 eV, with a search for lower electronic states, extrapolated to no smearing. In those the program solves a few k-points and interpolates to the rest, which isn't its default, and the search's trials take a coarser mesh. The other cells' meshes are about as dense. The other methods are such single points on r²SCAN's lowest structures, scaled to their own volume of TiSi2: PBEsol (480 eV, lengths × 0.996) and RPBE (480 eV, lengths × 1.0114). Neighbours are an element's atoms up to 1.25 times as far as its nearest. A segregation energy is a form's energy less that of the guest's lowest form in the perfect crystal, so a negative one means that the interface binds it. Whether the guest would dissolve or precipitate isn't tested.", "known_errors": "In our tests on 6 cases at interfaces, twice the area moved the lowest segregation energy by 0.04 eV on average (8% of the mean size, and at most 0.11 eV), and the change in the work of separation by 0.07 eV on average (8% of the mean size, and at most 0.18 eV). Harder searches on other potentials found a form over 0.05 eV lower, in the bulk or at the interface, in none of 20 random cases, and on the faces in 4 of 20. None of those tests had a compound wire or SiO2. ", "lab_check": "Too few measurements could be compared to pass or fail our segregation energies at interfaces. Against the only one, a loosely measured enthalpy at Al's interface with Al₂O₃, r²SCAN bound the guest too weakly, by 57% of the measured size.", "clean_interface": {"method": "r²SCAN", "surface_cells_of_wire_and_partner": [7, 19], "angle_between_their_shortest_lattice_vectors_deg": 4.2, "wire_strain_percent": 0, "partner_principal_strains_percent": [-1.2, -1.8], "wire_thickness_A": 13.0, "partner_thickness_A": 11.1, "wire_atoms_in_a_full_layer": 21, "wire_atoms_added_at_the_interface": 0, "wires_outer_layers": [{"atoms": 21, "spacing_from_the_partners_first_layer_A": 2.35}], "pairs_across_the_interface": {"Si-N": {"shortest_A": 3.7}, "Si-Ta": {"shortest_A": 2.55, "within_3.37_A": {"pairs_per_nm2": 26.2, "mean_A": 2.8}}, "Ti-N": {"shortest_A": 3.95}, "Ti-Ta": {"shortest_A": 2.62, "within_3.96_A": {"pairs_per_nm2": 21.8, "mean_A": 3.23}}}, "work_of_separation_J_m2": 4.22, "work_of_parting_one_layer_within_the_wire_J_m2": 2.88, "found_by": "learned potentials' searches over translations and the number of the wire's formula units, with the lowest forms relaxed in r²SCAN. The orientation and termination were chosen, and the interface was kept sharp."}, "doubts": ["Some of these results are doubtful; see the notes after them."], "in_the_perfect_crystal": [{"form": "in place of Ti", "r²SCAN": {"site_without_the_guest": {"neighbours": "10 Si at a mean 2.67 Å and 4 Ti at a mean 3.19 Å", "Voronoi_volume_A3": 14.0}, "guest_off_that_site_A": 0.53, "guest_to_neighbours_A": {"Si": [2.45, 2.5, 2.5, 2.65, 2.67, 2.7, 2.74], "Ti": [2.82, 2.85]}, "guest_Voronoi_volume_A3": 14.7, "largest_move_of_the_host_A": 0.26, "guest_Bader_charge_e": -0.05}}], "at_the_interface": [{"form": "in place of Ti, 1.2 Å from the plane (the roomiest site)", "such_places_per_nm2": 0.73, "r²SCAN": {"site_without_the_guest": {"neighbours": "8 Si at a mean 2.73 Å, 1 Ta at a mean 2.64 Å and 2 Ti at a mean 3.13 Å", "Voronoi_volume_A3": 15.4}, "guest_off_that_site_A": 0.54, "guest_to_neighbours_A": {"Si": [2.33, 2.34, 2.87], "Ta": [2.74], "Ti": [2.86, 2.9]}, "guest_Voronoi_volume_A3": 16.7, "largest_move_of_the_host_A": 0.58, "guest_Bader_charge_e": -0.34, "segregation_energy_eV": -3.43}}, {"form": "in place of Ti, 1.2 Å from the plane", "such_places_per_nm2": 0.73, "r²SCAN": {"site_without_the_guest": {"neighbours": "8 Si at a mean 2.73 Å, 2 Ta at a mean 2.94 Å and 2 Ti at a mean 3.15 Å", "Voronoi_volume_A3": 15.4}, "guest_off_that_site_A": 0.46, "guest_to_neighbours_A": {"Si": [2.45, 2.61, 2.62, 2.73, 2.78], "Ta": [2.55, 2.94, 3.13], "Ti": [2.64]}, "guest_Voronoi_volume_A3": 16.1, "largest_move_of_the_host_A": 0.38, "guest_Bader_charge_e": -0.4, "segregation_energy_eV": -3.19}}, {"form": "in place of Ti, 1.0 Å from the plane", "such_places_per_nm2": 0.73, "r²SCAN": {"site_without_the_guest": {"neighbours": "8 Si at a mean 2.72 Å, 2 Ta at a mean 2.88 Å and 2 Ti at a mean 3.12 Å", "Voronoi_volume_A3": 15.1}, "guest_off_that_site_A": 0.84, "guest_to_neighbours_A": {"Si": [2.42, 2.51, 2.61, 2.62], "Ta": [2.55, 2.84, 2.86], "Ti": [2.94]}, "guest_Voronoi_volume_A3": 16.1, "largest_move_of_the_host_A": 0.56, "guest_Bader_charge_e": -0.42, "segregation_energy_eV": -2.65}}, {"form": "in place of Ti, 1.1 Å from the plane", "such_places_per_nm2": 0.73, "r²SCAN": {"site_without_the_guest": {"neighbours": "8 Si at a mean 2.71 Å, 2 Ta at a mean 2.87 Å and 2 Ti at a mean 3.13 Å", "Voronoi_volume_A3": 15.1}, "guest_off_that_site_A": 0.61, "guest_to_neighbours_A": {"Si": [2.43, 2.66, 2.72, 2.74], "Ta": [2.56, 2.89, 2.93], "Ti": [2.68]}, "guest_Voronoi_volume_A3": 15.7, "largest_move_of_the_host_A": 0.44, "guest_Bader_charge_e": -0.45, "segregation_energy_eV": -2.6}}, {"form": "in place of Ti, 1.0 Å from the plane", "such_places_per_nm2": 0.73, "r²SCAN": {"site_without_the_guest": {"neighbours": "8 Si at a mean 2.69 Å, 3 Ta at a mean 3.00 Å and 2 Ti at a mean 3.21 Å", "Voronoi_volume_A3": 14.9}, "guest_off_that_site_A": 0.82, "guest_to_neighbours_A": {"Si": [2.36, 2.54, 2.77, 2.81, 2.89], "Ta": [2.57, 2.66, 2.93], "Ti": [2.74]}, "guest_Voronoi_volume_A3": 15.4, "largest_move_of_the_host_A": 0.4, "guest_Bader_charge_e": -0.46, "segregation_energy_eV": -2.41}}, {"form": "in place of Ti, 1.0 Å from the plane", "such_places_per_nm2": 0.73, "r²SCAN": {"site_without_the_guest": {"neighbours": "8 Si at a mean 2.69 Å, 3 Ta at a mean 2.99 Å and 2 Ti at a mean 3.20 Å", "Voronoi_volume_A3": 15.0}, "guest_off_that_site_A": 1.26, "guest_to_neighbours_A": {"Si": [2.44, 2.47, 2.76, 2.79, 2.95, 2.96], "Ta": [2.6, 2.65, 3.14], "Ti": [2.72]}, "guest_Voronoi_volume_A3": 15.9, "largest_move_of_the_host_A": 0.95, "guest_Bader_charge_e": -0.44, "segregation_energy_eV": -2.13}}, {"form": "in place of Ti, 3.1 Å from the plane (the tightest site)", "such_places_per_nm2": 0.73, "r²SCAN": {"site_without_the_guest": {"neighbours": "10 Si at a mean 2.67 Å and 4 Ti at a mean 3.17 Å", "Voronoi_volume_A3": 13.9}, "guest_off_that_site_A": 0.65, "guest_to_neighbours_A": {"Si": [2.4, 2.44, 2.45, 2.6, 2.64, 2.72, 2.95], "Ti": [2.92, 2.97, 2.98]}, "guest_Voronoi_volume_A3": 14.6, "largest_move_of_the_host_A": 0.39, "guest_Bader_charge_e": -0.1, "segregation_energy_eV": -0.74}}], "lowest_form": {"segregation_energy_eV": {"r²SCAN": -3.43, "PBEsol": -3.11, "RPBE": -3.13}, "agreement": "The methods agree on the sign. In r²SCAN, PBEsol and RPBE the interface binds the guest. They span 0.32 eV, or 9% of the largest."}, "cohesion": {"method": "The cell is parted between its two materials by 13 Å of vacuum, with a dipole correction, and relaxed. The change in the work of separation is the guest's energy on the faces less that in its lowest form at the interface (Rice and Wang's measure), so a positive one strengthens it and a negative one embrittles it. This is ideal brittle parting, with no plasticity, and it matters only as far as the guest gathers there. r²SCAN relaxed 5 of the potential's forms on the faces. The two materials stay joined at the cell's second interface.", "lab_check": "This sort missed its lab check, of the sign of a guest's effect on adhesion. With the guest in the lowest form that counted on either face, r²SCAN (in some cases r²SCAN+rVV10) had the right sign in 12 of 13 cases where it lowers a measured adhesion, and in 6 of 11 where it raises one (3 of 11 before we found values on oxides' faces unsound, and stopped counting them). With the guest kept on the wire's face those were 9 of 13 and 9 of 11. Most of the measurements are loose, and a bare face can be far more reactive than a real one.", "doubts": ["Some of these results are doubtful; see the notes after them."], "with_the_guest_on_the_face_of_the_wire": {"form": "in place of Ti, 0.4 Å beneath the outermost plane of the face of TiSi2, though open to the vacuum", "r²SCAN": {"site_without_the_guest": {"neighbours": "8 Si at a mean 2.70 Å and 2 Ti at a mean 3.18 Å"}, "guest_off_that_site_A": 0.34, "guest_to_neighbours_A": {"Si": [2.34, 2.35], "Ti": [2.9, 2.92]}, "largest_move_of_the_host_A": 1.54, "guest_Bader_charge_e": -0.11, "change_in_work_function_eV": 0.41, "segregation_energy_eV": -3.99}, "change_in_work_of_separation_eV_per_guest": {"r²SCAN": -0.56, "PBEsol": -0.08, "RPBE": -0.45}, "at_this_coverage": {"r²SCAN": {"J_m2": -0.07, "percent_of_the_clean_work": -1.5}}, "agreement": "The methods agree on the sign. In r²SCAN, PBEsol and RPBE it lowers the work of this parting, which isn't the easiest. They span 0.48 eV, or 86% of the largest."}, "with_the_guest_on_the_face_of_the_other_material": {"form": "1.9 Å beyond the outermost plane of the face of TaN, with one Ti site left empty on the other face", "r²SCAN": {"site_without_the_guest": {"neighbours": "8 Si at a mean 2.70 Å and 2 Ti at a mean 3.16 Å"}, "guest_to_neighbours_A": {"Ta": [2.57, 2.57, 2.58], "N": [3.4]}, "largest_move_of_the_host_A": 0.4, "guest_Bader_charge_e": -0.72, "change_in_work_function_eV": -0.01, "segregation_energy_eV": -4.17}, "change_in_work_of_separation_eV_per_guest": {"r²SCAN": -0.73, "PBEsol": -0.4, "RPBE": -0.65}, "at_this_coverage": {"r²SCAN": {"J_m2": -0.08, "percent_of_the_clean_work": -2.0}}, "agreement": "The methods agree on the sign. In r²SCAN, PBEsol and RPBE it lowers the work of separation of the interface. They span 0.33 eV, or 45% of the largest."}, "notes_on_the_results": {"doubts": ["A form that counts on the faces moves three or more of the host's atoms by over 0.6 Å in this narrow cell, so its energy may depend on the coverage. ", "In r²SCAN, on the faces, the cell without the guest is magnetic, which may be an artefact.", "The clean TiSi2 parts more easily within itself, so this isn't where the joint would break, and its own atoms may also gain by staying on the other face."]}}, "structure": {"about": "The lowest form at the interface, relaxed in r²SCAN, in Å, from the guest outwards. The interface is normal to z.", "cell": [[11.873, 4.132, 0.0], [2.315, 12.397, 0.0], [0.434, 0.321, 24.169]], "atoms": "Si 0.00 0.00 0.00; Si -1.41 0.67 -1.73; Si 1.39 -0.70 -1.75; Ta -0.03 0.34 2.72; Ti 1.17 2.01 -1.66; Si 0.00 -2.80 0.63; Ti -1.22 -2.09 -1.59; Si 2.48 1.52 0.66; Si 0.04 3.01 0.65; Si 2.61 -1.50 0.70; Si -2.81 -1.48 0.69; Si -2.75 1.75 0.68; Ta 1.26 -2.25 2.84; Ta -1.60 -2.08 2.86; Si -3.56 -0.70 -1.66; Si 3.53 0.66 -1.77; Ta 2.85 0.14 2.81; Si -1.13 -0.72 -3.80; Si -1.19 3.42 -1.78; Si 1.14 -3.50 -1.69; Si 1.13 0.60 -3.86; Ta -2.91 0.49 2.83; Ta 1.56 2.77 2.83; Ta -1.38 2.93 2.81; Ti 3.59 -2.09 -1.62; Ti -3.61 2.02 -1.68; N -0.14 -1.28 4.29; Ti -1.18 1.99 -3.87; Ti 1.20 -2.12 -3.84; N 1.44 1.10 4.26; Ti 4.63 0.02 0.37; Ti 2.36 -4.02 0.40; N -1.42 1.29 4.27; Ti 2.39 4.07 0.36; Ti -2.22 -4.18 0.38; Ti -2.23 4.21 0.36; Ti -4.89 -0.10 0.40; Si 1.20 4.73 -1.82; Si 3.56 3.42 -1.81; Si 1.22 3.35 -3.88; Si -1.21 -3.48 -3.80; Si -3.60 0.62 -3.84; Si -1.10 -4.88 -1.75; Si -3.60 -3.53 -1.67; N 2.71 -1.49 4.32; Si 3.63 -0.74 -3.86; N -3.02 -1.10 4.32; Ta -0.37 -4.58 2.80; Si 4.70 2.69 0.16; Ta 4.06 -2.42 2.87; Si 0.10 5.53 0.13; Ti -3.55 -2.11 -3.80; Ta -4.52 -1.78 2.86; N 0.17 3.72 4.25; Ti 3.57 2.00 -3.90; Si 0.04 -5.69 0.54; Ta -0.04 0.38 5.71; Si -4.91 -2.96 0.57; Si 5.03 -2.81 0.55; Ta 4.43 2.57 2.71; N 1.12 -3.90 4.31; N -1.78 -3.70 4.31; Ta -4.19 3.25 2.79; Ta 0.28 5.36 2.68; N 4.34 0.91 4.25; Si 0.04 1.28 -6.03; Si -0.04 -1.46 -6.00; Ta -3.30 -4.42 2.86; Ta 2.51 -4.89 2.90; Si -3.54 3.39 -3.84; N -4.29 1.55 4.27; Si -1.23 4.76 -3.88; Si 3.55 -3.48 -3.82; Ta 1.22 -2.22 5.74; Si 1.28 -4.85 -3.81; Ta -1.66 -2.01 5.74; N 3.07 3.51 4.25; Ta 2.83 0.18 5.72; N -2.69 3.93 4.28; Ti -2.38 -0.09 -5.97; Ta -2.92 0.60 5.73; Ti 2.38 -0.09 -6.01; Ta 1.56 2.78 5.70; Ti -5.91 -2.15 -1.78; Ta -1.31 2.99 5.71; Ta 3.17 5.20 2.85; Si -2.32 -2.79 -5.94; Si -2.43 2.66 -5.96; Si 2.32 2.63 -6.02; Si 2.45 -2.80 -5.98; Si 3.53 4.78 -3.86; Si -3.50 -4.83 -3.88; Si -4.50 -5.50 0.60; N 3.99 -4.11 4.31; Ti -0.02 4.02 -5.98; N -4.66 -3.44 4.32; Si 4.64 5.54 0.65; Ti 0.03 -4.20 -5.92; N -0.16 -1.28 7.18; Ti 3.55 6.15 -1.68; Ti 1.18 6.15 -3.87; Ta -0.40 -4.62 5.74; Ti -3.56 -6.22 -1.78; N 1.45 1.12 7.16; N -1.42 1.33 7.17; Ta 4.10 -2.44 5.74; Ta -4.54 -1.79 5.74; N 1.78 6.12 4.26; Ta 4.45 2.57 5.70; Si -4.74 1.31 -5.95; Si 5.85 4.75 -1.75; Si -4.78 -1.51 -5.96; Ta -4.19 3.21 5.73; Si 4.74 -1.46 -6.02; Si -5.87 -4.87 -1.68; N 2.71 -1.49 7.18; Si 4.81 1.29 -6.03; Ta 0.29 5.39 5.69; N -3.04 -1.06 7.19; Si 5.97 3.40 -3.86; Ta -6.11 -4.15 2.83; Ta 2.48 -4.84 5.75; Ta -3.28 -4.40 5.74; Si -5.95 -3.55 -3.88; N 5.95 3.29 4.27; N 0.18 3.73 7.15; N -3.41 -6.09 4.26; Ti -0.01 -0.10 -8.24; N 1.09 -3.89 7.19; N -1.78 -3.67 7.19; Ta 3.18 5.17 5.73; Ta 6.08 4.97 2.85; Si 2.38 5.40 -5.97; N 4.33 0.91 7.17; N -4.31 1.55 7.18; Si -2.37 -5.61 -5.97; N 3.07 3.51 7.16; Si 0.12 -2.86 -8.06; Si -0.07 2.64 -8.15; Si -2.38 1.32 -8.12; Ti 4.73 4.04 -5.95; Si 2.43 1.30 -8.16; N -2.69 3.94 7.17; Si -2.40 -1.47 -8.15; Ta -0.05 0.39 8.62; Si 2.38 -1.50 -8.16; Ti -4.77 4.08 -5.96; N 4.68 5.87 4.33; Ti -4.72 -4.22 -6.02; Ta -4.97 -6.80 2.82; Ta 1.21 -2.21 8.64; Ta -1.67 -2.00 8.64; Ta 2.83 0.18 8.61; Ta -2.92 0.62 8.63; Ta 1.57 2.80 8.60; N 3.98 -4.11 7.18; Ta -1.31 3.01 8.62; N -4.66 -3.45 7.18; Ti -2.38 4.03 -8.08; Ti -4.73 -0.12 -8.05; Ti 5.93 6.17 -3.84; Ti -2.34 -4.20 -8.05; Ta -6.16 -4.17 5.73; Ti 2.35 4.03 -8.16; Ti -5.90 -6.25 -3.85; Ti 2.45 -4.22 -8.14; Ti 4.81 -0.10 -8.24; Si 6.80 6.72 0.47; N -6.28 -5.84 4.31; N 1.79 6.12 7.17; Ta 6.07 4.95 5.74; Si 4.68 2.68 -8.09; Si 0.05 5.43 -8.06; Si -4.81 2.65 -8.05; Si 5.96 7.58 -1.68; Si 0.08 -5.63 -8.02; Ta -0.41 -4.61 8.66; Si -5.94 -7.64 -1.70; Si -4.68 -2.85 -8.18; Ta 4.09 -2.43 8.62; N 5.95 3.30 7.18; Si 4.88 -2.84 -8.14; Ta -4.55 -1.77 8.64; N -3.40 -6.06 7.17; Ta 4.45 2.58 8.62; Ta -4.19 3.22 8.63; Ta -4.90 -6.79 5.72; N -0.18 -1.28 10.07; Ta 0.29 5.40 8.62; Si 4.70 6.82 -5.94; Ta 2.48 -4.83 8.63; N 1.46 1.14 10.04; Ta -3.29 -4.39 8.64; N -1.39 1.33 10.07; Si -4.69 -6.96 -5.97; N 4.68 5.90 7.19; Ti 1.07 1.73 -10.24; Ti -1.02 -2.21 -10.17; Si 1.27 -0.91 -10.37; N 2.71 -1.47 10.05; Ta 3.18 5.19 8.62; N -3.05 -1.02 10.05; Si -1.51 0.71 -10.43; N 0.16 3.74 10.03; Si 4.73 5.45 -8.03; N 1.08 -3.87 10.09; Si -1.17 3.49 -10.25; N -1.80 -3.67 10.10; Si -4.70 -5.65 -8.14; N 4.31 0.93 10.04; Si 3.54 0.66 -10.39; Ti -3.78 1.81 -10.18; N 3.09 3.53 10.02; Ti 3.73 -2.00 -10.23; Si -3.72 -0.95 -10.40; N -4.30 1.57 10.11; Si 1.28 -3.70 -10.39; Si -1.04 -4.89 -9.97; N -2.69 3.97 10.08; N -6.28 -5.84 7.18; Ta -6.17 -4.16 8.62; Si -3.28 -3.51 -10.39; Si 1.21 4.55 -10.45; Si 3.51 3.45 -10.41; Ta 0.03 0.38 11.53; N 3.98 -4.12 10.03; N -4.69 -3.43 10.07; Ta 6.07 4.97 8.65; Ta -1.70 -2.00 11.53; Ta 1.22 -2.17 11.57; Ta 1.58 2.84 11.42; Ta 2.82 0.20 11.55; Ta -2.88 0.64 11.54; N 1.78 6.14 10.08; Ta -1.28 2.96 11.57; Ta -4.90 -6.78 8.63; Ti -6.06 -2.15 -10.19; N 5.95 3.31 10.10; N -3.41 -6.05 10.06; Ti 3.55 6.07 -10.19; Ta 4.08 -2.48 11.44; Ti -3.36 -6.25 -10.19; Si 5.81 4.63 -9.97; Ta -4.52 -1.75 11.52; Ta -0.41 -4.60 11.66; N 4.69 5.91 10.08; Ta 4.43 2.56 11.54; Ta -4.16 3.27 11.54; Ta 2.47 -4.81 11.50; Ta 0.26 5.37 11.53; Ta -3.36 -4.40 11.54; Ta 5.62 0.00 11.52; Si -5.57 -5.01 -10.40; Ta 3.18 5.20 11.50; N -6.29 -5.82 10.06; Ta 6.06 4.98 11.65; Si 5.88 7.59 -10.44; Si -5.92 -7.91 -10.27; Ta -4.92 -6.71 11.57"}, "notes_on_the_results": {"doubts": ["In r²SCAN, at the interface, the cell without the guest is magnetic, which may be an artefact."]}, "run_times": ["relaxations with the learned potential PET-MAD, which propose the guest's sites, 3 runs (96 to 259 atoms): 74 to 1,359 s each on 16 vCPUs (AMD EPYC).", "r²SCAN relaxation, 2 runs (96 atoms): 71 to 199 s each on 8 vCPUs (AMD EPYC).", "r²SCAN single point, with a search for lower electronic states, in the DFT code, 2 runs (96 atoms): 318 to 436 s each on 8 vCPUs (AMD EPYC).", "PBEsol stresses of the perfect crystal, for its lattice, in the DFT code (6 atoms): 76 s on 16 vCPUs (AMD EPYC).", "PBEsol single point, with a search for lower electronic states, in the DFT code, 2 runs (96 atoms): 182 to 212 s each on 8 vCPUs (AMD EPYC).", "RPBE stresses of the perfect crystal, for its lattice, in the DFT code (6 atoms): 59 s on 16 vCPUs (AMD EPYC).", "RPBE single point, with a search for lower electronic states, in the DFT code, 2 runs (96 atoms): 148 to 231 s each on 8 vCPUs (AMD EPYC).", "r²SCAN relaxation, 14 runs (259 atoms): 25 to 68 s each on one H200.", "r²SCAN relaxation, 8 runs (259 atoms): 891 to 2,908 s each on 16 vCPUs (AMD EPYC, Intel Xeon).", "r²SCAN single point, with a search for lower electronic states, in the DFT code, 11 runs (259 atoms): 142 to 469 s each on one H200.", "PBEsol single point, with a search for lower electronic states, in the DFT code, 5 runs (259 atoms): 68 to 113 s each on one H200.", "RPBE single point, with a search for lower electronic states, in the DFT code, 5 runs (259 atoms): 82 to 153 s each on one H200."]}